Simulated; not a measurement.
{"formula": "InAl2Sb3", "space_group": "Cc", "property": "self-trapping of a carrier as a small polaron", "of": {"carrier": "hole"}, "method": {"name": "r²SCAN+rVV10 supercell at one k-point, searched from several distortions in PBEsol, with the carrier's self-interaction avoided by taking its energy from an orbital of the distorted, neutral cell and its forces from a run with a twentieth of it", "program": "VASP 6.6.1, with our DFT code for the permittivities", "known_error": "In 34 cases in oxides and halides, of which only three were free holes, it agreed with measurement on whether a carrier traps itself."}, "notes": ["A starting distortion around a single atom was calculated for Sb and In, and for no other element.", "Only a few of the crystal's bonds and sites were distorted, so a trap elsewhere isn't ruled out.", "The values leave out spin–orbit coupling.", "The remaining notes are on the crystal's structure and ground state.", "The gap in r²SCAN+rVV10 is typically 20 to 30% too narrow, by our tests.", "With spin–orbit coupling a gap in r²SCAN+rVV10 is usually too narrow, so it needn't be nearer the real one than the gap without."], "structure": {"cell": {"a": 7.675, "b": 13.308, "c": 7.675, "beta": 109.31}, "sites": [["In", "4a", 0, 0.0856, 0], ["Al", "4a", 0.0003, 0.253, 0.5006], ["Al", "4a", 0.0006, 0.4171, 1.0001], ["Sb", "4a", 0.1111, 0.4177, 0.3686], ["Sb", "4a", 0.1311, 0.2583, 0.8701], ["Sb", "4a", 0.1344, 0.0909, 0.3869]], "relaxed_in": "r²SCAN+rVV10", "starting_structure": "a calculated one from the Alexandria database"}, "values": {"trapping_energy_eV": 0.0}, "ground_state": {"method": "r²SCAN+rVV10", "program": "our DFT code", "energy_above_hull_meV_per_atom": 1, "magnetic_order": "none"}, "notes_on_the_results": {"notes": ["The supercell has 48 atoms, and its images lie 11.7 Å apart. In that cell, at one mean-value k-point, away from Γ, VASP relaxed four starting distortions with PBEsol, in which none bound the hole, and then the likeliest of them with r²SCAN+rVV10. In r²SCAN+rVV10, at that k-point, the undistorted cell's highest filled orbital is 82% on Sb and 13% on In, counting only what lies within spheres about the atoms.", "No self-trapped hole was found. From the likeliest starting structure it spread too far to count as localised in both functionals, even when the forces that it exerts on the atoms were artificially increased. So the trapping energy is given as 0. A large polaron, wider than the cell, isn't ruled out."]}, "run_times": {"this_property": ["Our DFT code, r²SCAN single point, 2 runs (12 atoms): 11 s (3×3×3 k-mesh) and 29 s (5×5×5 k-mesh) on 4 vCPUs (AMD EPYC).", "Our DFT code, r²SCAN single point with band energies (12 atoms, 3×3×3 k-mesh, bands at 72 k-points): 20 s on 16 vCPUs (AMD EPYC).", "Our DFT code, r²SCAN single point with band energies, 2 runs (12 atoms, 3×3×3 k-mesh): 13 s (bands at 8 k-points) and 20 s (bands at 27 k-points) on 4 vCPUs (AMD EPYC).", "Our DFT code, r²SCAN DFPT Γ-point phonons, permittivity and Born charges with their ground state (12 atoms, 4×4×4 k-mesh, 6×6×6 k-mesh for the density and further k-points of its own for the field's response): 7.3 min on 16 vCPUs (AMD EPYC)."]}}